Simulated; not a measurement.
{"formula": "K2CeMnO4", "space_group": "P2/m", "property": "Bader charges", "method": {"name": "r²SCAN+U (U = 1 eV on Ce and 1.7 eV on Mn), with Bader's analysis of the density", "program": "our DFT code", "known_error": "In our tests on over 100 crystals, our DFT code's and VASP's mean charges of an element differed by 0.01 e in the median, and by about 0.3 e at most, in perchlorates, where our DFT code's match a calculation with all the electrons."}, "notes": ["A Bader charge is not an oxidation state: in a salt it's usually smaller, and in an alloy it also counts how the atoms share the space.", "Our own script averages the atoms' charges, and gives any maximum of the density on a bond between two like atoms of a non-metal or metalloid to those atoms.", "The remaining notes are on the crystal's structure and ground state.", "In our tests on oxides of divalent Mn or Ni, the gap in r²SCAN with a U was mostly too narrow, by up to 1.8 eV.", "r²SCAN+U can choose the wrong magnetic order, or give one to a crystal that really has none."], "structure": {"cell": {"a": 5.725, "b": 3.518, "c": 6.457, "beta": 107.45}, "sites": [["K", "1a", 0, 0, 0], ["K", "1e", 0.5, 0.5, 0], ["Ce", "1f", 0, 0.5, 0.5], ["Mn", "1g", 0.5, 0, 0.5], ["O", "2m", 0.2295, 0, 0.6899], ["O", "2n", 0.2634, 0.5, 0.3134]], "relaxed_in": "r²SCAN+U (U = 1 eV on Ce and 1.7 eV on Mn)", "starting_structure": "a calculated one from the Alexandria database"}, "values": {"mean_charges_e": {"K": 0.81, "Ce": 2.28, "Mn": 1.49, "O": -1.35}, "mean_basin_volumes_Å3": {"K": 18.1, "Ce": 15.8, "Mn": 11.2, "O": 15.2}}, "ground_state": {"method": "r²SCAN+U", "program": "our DFT code", "energy_above_hull_meV_per_atom": 50, "magnetic_order": "antiferromagnetic"}, "run_times": {"this_property": ["Our DFT code, r²SCAN+U single point with Bader charges (16 atoms, 144 k-points, spin-polarised): 19 s on 16 vCPUs (Intel Xeon)."]}}